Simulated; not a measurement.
{"formula": "Ca3Au14Bi", "space_group": "P3m1", "property": "Bader charges", "method": {"name": "r²SCAN, with Bader's analysis of the density", "program": "our DFT code", "known_error": "In our tests on over 100 crystals, our DFT code's and VASP's mean charges of an element differed by 0.01 e in the median, and by about 0.3 e at most, in perchlorates, where our DFT code's match a calculation with all the electrons."}, "notes": ["Sites are numbered by element in the order of the structure's list, and are given only where an element's atoms differ by 0.05 e or more.", "A Bader charge is not an oxidation state: in a salt it's usually smaller, and in an alloy it also counts how the atoms share the space.", "Our own script averages the atoms' charges, and gives any maximum of the density on a bond between two like atoms of a non-metal or metalloid to those atoms.", "Electrons between the atoms, as in an electride, count as an atom's unless the density has a maximum there.", "The values leave out spin–orbit coupling."], "structure": {"cell": {"a": 5.535, "c": 13.747}, "sites": [["Ca", "1a", 0, 0, 0], ["Ca", "1b", "1/3", "2/3", 0.3224], ["Ca", "1c", "2/3", "1/3", 0.6468], ["Au", "1a", 0, 0, 0.2451], ["Au", "1a", 0, 0, 0.6098], ["Au", "1b", "1/3", "2/3", 0.5696], ["Au", "1b", "1/3", "2/3", 0.9485], ["Au", "1c", "2/3", "1/3", 0.2815], ["Au", "3d", 0.1673, 0.8327, 0.7748], ["Au", "3d", 0.4995, 0.5005, 0.1187], ["Au", "3d", 0.8339, 0.1661, 0.4455], ["Bi", "1c", "2/3", "1/3", 0.8998]], "relaxed_in": "r²SCAN", "starting_structure": "a calculated one from the Materials Project"}, "values": {"mean_charges_e": {"Ca": 1.49, "Au": -0.33, "Bi": 0.11}, "charges_of_unlike_sites_e": {"Au1": -0.34, "Au2": -0.28, "Au3": -0.33, "Au4": -0.44, "Au5": -0.29, "Au6": -0.35, "Au7": -0.33, "Au8": -0.29}, "mean_basin_volumes_Å3": {"Ca": 13.4, "Au": 21.2, "Bi": 27.2}}, "ground_state": {"method": "r²SCAN", "program": "our DFT code", "energy_above_hull_meV_per_atom": 7, "magnetic_order": "none"}, "run_times": {"this_property": ["Our DFT code, r²SCAN single point with Bader charges (18 atoms, 243 k-points): 61 s on 16 vCPUs (Intel Xeon)."]}}